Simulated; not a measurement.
{"formula": "CoSi2", "space_group": "Fm-3m", "property": "dilute substitutional solute", "of": {"solute": "W"}, "method": {"name": "r²SCAN supercell, relaxed in a fixed cell and corrected for its strain", "program": "dft", "known_error": "In pure non-magnetic metals, plain r²SCAN missed 22 measured heats of solution by 0.13 eV on average and up to 0.5, 32 changes of volume by 0.6 Å³ and up to 3.8, with transition metals' the worst, and 18 bindings with a vacancy by 0.07 eV and up to 0.2, and all three heats at saturation were 0.3 to 0.7 eV too high; no compound was checked."}, "notes": ["One atom of W took the place of one of Si or Co in a supercell of 60 atoms that repeats every 9.9 Å, and the atoms were relaxed in the fixed cell. Each of two unlike sites was calculated.", "No site between the atoms was calculated. Each relaxation kept its starting symmetry, so a lower form with less would have been missed. Zero-point motion and the entropy of vibrations are left out."], "structure": {"cell": {"a": 5.315}, "sites": [["Co", "4a", 0, 0, 0], ["Si", "8c", 0.25, 0.25, 0.25]], "relaxed_in": "r²SCAN", "starting_structure": "a measured one from the Crystallography Open Database"}, "values": {"replaces": "Si", "heat_of_solution_from_its_element_eV": 0.74, "chemical_potential_of_the_replaced_atom_for_that_heat_from_its_element_eV": -0.25, "heat_of_solution_at_saturation_eV": 1.19, "change_of_volume_Å3_per_solute_atom": 6.4, "strongest_binding_with_a_neighbouring_vacancy_that_is_not_rare_at_that_chemical_potential_eV": -0.28, "that_vacancy_is_of": "Co"}, "ground_state": {"method": "r²SCAN", "program": "dft", "energy_above_hull_meV_per_atom": 0, "magnetic_order": "none"}, "notes_on_the_results": {"notes": ["Its heat of solution on Si is 0.74 eV, counted from bcc W (space group Im-3m). That is for the growth of the host that favours the solute most, with a chemical potential, counted from the element at 0 K, of −0.25 eV for Si, in equilibrium with solid CoSi from the Materials Project. It would be 2.51 eV on Co, in the growth that favours each. So those differences aren't site preferences. In a growth in which the host is poorest in Si, the W prefers the site of Si to that of Co by 2.26 eV. In a growth in which the host is poorest in Co, the W prefers the site of Si to that of Co by 1.52 eV. At saturation the heat on Si is 1.19 eV, with chemical potentials, counted from the elements at 0 K, of −0.44 eV for W and −0.25 eV for Si, in equilibrium with solid CoSi from the Materials Project and solid WSi₂ from the Materials Project. The higher that is, the less dissolves.", "Relaxing moves the nearest atoms: 4 Co by 0.02 Å outwards on average; 6 Si by 0.03 Å outwards on average. By the cell's stress and the host's bulk modulus, each atom of W would swell the crystal by 6.4 Å³, or 51% of a mean atom's volume. For the fixed cell's strain, 0.02 eV has been taken off its energy there. The W has next to no moment.", "Its binding energy with a vacancy of Co at 2.30 Å is −0.28 eV, so they repel. There the W, which is on Si, moves 0.35 Å towards the empty site, which is 15% of the way. With other neighbours it is −0.35 eV for Si at 2.66 Å. Each is counted from the solute and the vacancy in cells of their own, with every cell corrected for its strain. A lone vacancy takes 1.30 eV on Co and 2.09 eV on Si, in the growth for which the heat of solution is given. A kind that takes over 0.3 eV more than the cheapest is rare, and its binding doesn't count."]}, "run_times": {"this_property": ["Choice of a supercell: 4 s on 16 vCPUs (Intel Xeon).", "r²SCAN single point, 7 runs: from 14 s (3 atoms, 3,840 k-points) to 9.5 min (59 atoms, 192 k-points) on 4 vCPUs, summing to 16 min.", "r²SCAN single point, 10 runs: from 23 s (60 atoms, 3×3×3 k-mesh, spin-polarised) to 3.5 min (59 atoms, 192 k-points) on 16 vCPUs (AMD EPYC), summing to 15 min.", "r²SCAN relaxation in a fixed cell, 9 runs (3×3×3 k-mesh): from 22 s (60 atoms, 5 steps) to 99 s (59 atoms, 7 steps) on 16 vCPUs (AMD EPYC), summing to 6.9 min.", "r²SCAN relaxation in a fixed cell (59 atoms, 3×3×3 k-mesh, 4 steps): 3 s on one H100 GPU.", "r²SCAN relaxation in a fixed cell, 2 runs (60 atoms, 3×3×3 k-mesh): 65 s (5 steps) and 79 s (4 steps) on 4 vCPUs.", "Together these used 7.0 vCPU-hours and 3 s of an H100.", "Its runs, timed or not, include those on the perfect crystal, but not any shared ones behind its elements' energies and its competing phases."]}}